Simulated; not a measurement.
{"formula": "KFe2S2", "space_group": "I4/mmm", "property": "refractive index and optical absorption", "method": {"name": "r²SCAN by independent particles, moved to HSE06's gap, without excitons, local fields, phonons or spin–orbit coupling", "program": "dft", "known_error": "We have no test on magnets, and in our tests on 54 other crystals with direct gaps over 1.2 eV, it missed the refractive index measured below the gap by 3% on average."}, "notes": ["HSE06 can open a false gap in a magnetic chalcogenide, pnictide or intermetallic compound of V, Cr, Fe, Co or Ni that is really a metal, or make a real gap far too wide: in one of our tests three times the measured one.", "The onsets share the error of HSE06's gap. In our tests on 44 magnetic insulators of 3d metals, HSE06 missed the measured gap, mostly an edge of absorption, by 0.7 eV on average, and was usually too wide.", "The remaining notes are on the crystal's structure and ground state.", "In square sheets of Fe in tetrahedra, r²SCAN gives moments that are too large, and often a gap. Real crystals with such sheets are mostly metals, with smaller moments or, as in FeSe and LiFeAs, no magnetic order.", "r²SCAN can choose the wrong magnetic order, or give one to a crystal that really has none.", "r²SCAN puts the magnetic metals Cr, Fe and Co too low in energy beside many of their compounds, so this crystal's energy above the hull may be too high."], "caution": "Some of these results are doubtful; see the notes after them.", "values": {"refractive_index_at_long_wavelengths": 2.78, "electronic_permittivity": 7.85, "refractive_index_at_589_nm": 2.35, "refractive_index_at_589_nm_by_polarisation": {"across c": 1.94, "along c": 2.65}, "birefringence_at_long_wavelengths": 0.922, "birefringence_at_589_nm": 1.613, "abbe_number": null, "onset_of_direct_absorption_at_1_per_μm_eV": 1.51, "onset_above_band_gap_eV": 0.07, "onset_of_direct_absorption_at_10_per_μm_eV": 1.85, "direct_absorption_at_589_nm_per_μm": 17, "efficiency_of_an_ideal_solar_cell_0.5_μm_thick_by_direct_absorption_percent": 29.4}, "structure": {"cell": {"a": 3.773, "c": 13.571}, "sites": [["K", "2a", 0, 0, 0], ["Fe", "4d", 0, 0.5, 0.25], ["S", "4e", 0, 0, 0.3551]], "relaxed_in": "r²SCAN", "starting_structure": "a calculated one from the Materials Project"}, "ground_state": {"method": "r²SCAN", "program": "dft", "energy_above_hull_meV_per_atom": 30, "magnetic_order": "antiferromagnetic", "kind_of_order_is_decided_in_this_method": false}, "notes_on_the_results": {"notes": ["Every transition is moved up by 1.22 eV, which makes the least direct gap 1.51 eV, as in HSE06. The band gap in HSE06 is 1.44 eV, and without phonons nothing is absorbed between the two.", "The transition across r²SCAN's least direct gap is weak: its Kane energy 2|p|²/m is 0.03 eV, as a mean over polarisations (0.04 across c and 0.00 along c). No transition at that point up to 3.0 eV higher has a mean Kane energy of 1 eV.", "Some polarisation reaches 1 per μm at 1.51 eV, and at 2.17 eV all of them do, a spread of 0.66 eV. By axis, it is first reached at 1.51 eV across c and 2.17 eV along c.", "Up to 9 eV, the mean ε₂, smoothed by 0.1 eV, has peaks of 10 at 1.9 eV, 6.5 at 2.9 eV, 9.7 at 3.6 eV and 6.3 at 7.3 eV.", "Light of 589 nm lies above the direct gap, so the index there is the real part of a complex one, which we haven't tested and which can change fast with the wavelength. The mean index doesn't rise from 656 nm to 486, where it is 4.25 and 2.89, so it has no Abbe number.", "The mean indices, the absorption, its onsets and the efficiency are from n and k averaged over the three principal polarisations, whose permittivities are the eigenvalues of the complex tensor. The electronic permittivity is the mean of those eigenvalues in the static limit, and so needn't be the mean index squared. At 589 nm the three polarisations have indices of 1.40, 2.65 and 3.01, and coefficients 4πk/λ of 48, 0.30 and 2.8 per μm. The calculated state has less symmetry than the space group, so the principal polarisations aren't those that the space group singles out, and this spectrum is that of one domain. A figure across c is from ε averaged over that plane. The onsets that are given for single polarisations are for linear ones, which needn't be these. Where the polarisations differ much, a real film or powder can be far from their mean, depending on its grains' size and orientation. Strong transitions at lower photon energies push at least one polarisation's ε₁ near or below zero there. Local fields and those transitions' lifetimes would move and weaken that resonance, so the values at this wavelength are only rough.", "Sunlight (AM1.5G) offers 31.3 mA/cm² above the band gap of 1.44 eV, of which a film 500 nm thick on a mirror, with no reflection at its front, absorbs 28.0 by direct transitions. With only the radiative loss of a perfect absorber with that gap, a film's efficiency would be 29.4%. That is as uncertain as the absorption near the edge.", "The shift exceeds the gap that it corrects, so the strength of the absorption near the edge is uncertain. Where that absorption is strong, the index is uncertain too, even at long wavelengths. In a magnet one shift for all transitions is crude, and those within an ion's own shell, which colour many such crystals, are missing. Its magnetic order, with its orbitals, has less symmetry than the given structure, and so adds to any difference between polarisations. Domains, or warmth, would average that part out.", "The order of its spins splits polarisations that the given structure makes alike, so the spread of the onsets is unsure, and the birefringence may owe something to that order.", "The remaining notes are on the crystal's structure and ground state.", "The magnetic order is undecided, since the states that were compared may fill their orbitals differently.", "In its magnetic order, a distortion shifts atoms by up to 0.10 Å, which is averaged out in the structure that is given."]}, "run_times": {"this_property": ["HSE06 single point with band energies (20 atoms, 24 k-points, bands at 7 k-points, spin-polarised): 85 s on 16 vCPUs (Intel Xeon).", "r²SCAN single point with independent-particle optics (20 atoms, 120 k-points, 60-point k-mesh for the optics, 221 bands, k·p interpolation between the k-points, spin-polarised): 2.1 min on 16 vCPUs (Intel Xeon).", "r²SCAN single point with independent-particle optics (20 atoms, 120 k-points, 1 k-point for the optics, 65 empty bands, spin-polarised): 25 s on 16 vCPUs (Intel Xeon).", "Together these used 64 vCPU-minutes."]}}